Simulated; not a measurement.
{"formula": "Ni4B3", "space_group": "C2/c", "property": "optical response and colour of a metal", "method": {"name": "r²SCAN", "program": "dft", "known_error": "In our tests on 21 metals, its reflectance near 633 nm missed the measured one by 4 percentage points in the median, but by 19 to 28 in copper, TiN and AuAl₂, and in an earlier test by 38 in VN."}, "notes": ["The spectrum is that of independent particles, without local fields or spin–orbit coupling. The free electrons' damping isn't calculated, but taken as 0.1 eV. The transitions between bands are smeared by 0.1 eV, and their lifetimes, which would smooth peaks and dips, are left out.", "A reflectance is a flat surface's at normal incidence, and the colour is that of its mirror reflection in daylight. They and ε are means over polarisations. The film is free-standing and has that mean ε, and the sunlight is AM1.5G. The sphere is far smaller than the wavelength, and a value for a range is a mean over photon energy.", "The lowest plasmon is taken as the first energy at which ε₁ rises through zero with an ε₂ under 2, or under 5 if that zero is sharp. The strongest peak of energy loss can lie far higher. Over 8 eV ε₁ often grazes zero, so the plasmon can be many eV wide, and another zero could have counted. Its energy hasn't been tested against measurement."], "structure": {"cell": {"a": 6.302, "b": 4.856, "c": 7.795, "beta": 101.69}, "sites": [["Ni", "8f", 0.0455, 0.2479, 0.4959], ["Ni", "8f", 0.207, 0.4287, 0.7914], ["B", "4e", 0, 0.9191, 0.25], ["B", "8f", 0.2353, 0.0759, 0.9399]], "relaxed_in": "r²SCAN", "starting_structure": "a measured one from the Crystallography Open Database"}, "values": {"unscreened_plasma_energy_of_free_electrons_eV": 3.05, "least_unscreened_plasma_energy_over_polarisations_eV": 2.76, "polarisation_of_plasmon_and_onset": "in the direction in which the crystal conducts best", "lowest_plasmon_eV": 23.12, "interband_onset_eV": null, "reflectance_percent": {"450 nm": 49, "550 nm": 53, "633 nm": 55, "650 nm": 55}, "permittivity_at_633_nm": {"ε1": 0.82, "ε2": 22}, "interband_ε2": {"0.5 eV": 70, "0.75 eV": 46, "1 eV": 33, "1.25 eV": 24, "1.5 eV": 23, "2 eV": 22, "3 eV": 12, "5 eV": 8.1}, "colour_CIELAB": {"L*": 78, "a*": 0, "b*": 4, "C*": 4}, "sunlight_absorbed_by_an_opaque_piece_percent": 44, "daylight_through_a_10_nm_film_percent": 23, "width_of_hyperbolic_range_eV": 0.0, "absorption_of_a_small_sphere_in_water_um2_per_um3": {"400 to 700 nm": 16, "700 to 1350 nm": 5.4}, "mean_interband_ε2_from_800_to_2500_nm": 36}, "ground_state": {"method": "r²SCAN", "program": "dft", "energy_above_hull_meV_per_atom": 0, "magnetic_order": "none"}, "notes_on_the_results": {"notes": ["The DFT code found the electrons' ground state again for the spectrum, with its own PAW datasets, at the structure that an earlier build had relaxed. The spectrum's ε₁ includes, at each photon energy, the part from the empty bands above those that are summed, and from the atoms' cores where their datasets allow that.", "The free electrons' plasma energy is 3.05 eV (3.3 at 35° from c, 3.0 at 47° from a and 2.8 along b). The plasmon is given for light polarised in the direction in which the crystal conducts best. That polarisation's ε₁ first rises through zero at 1.40 eV, but with an ε₂ of 23 that is too damped to count as a plasmon. The lowest zero that is sharp, or has little loss, is the plasmon at 23.12 eV.", "For light polarised in the direction in which the crystal conducts best, the ε₂ of the transitions between bands is already over 1 at 0.3 eV, the lowest energy that is looked at, so no onset is given. A clear window, in which it stays under 1 just above the plasmon, is looked for only where the plasmon lies under 5 eV.", "At 633 nm, by axis, ε is −1.7 + 24i at 28° from a, 1.3 + 19i at 39° from c and 2.9 + 24i along b. Depending on the polarisation, the reflectance runs from 51 to 58%, a contrast of 7 points.", "The absorption of a small sphere of it in water has no strong, clear peak between 0.5 and 5 eV, but rises to 51 μm² per μm³ by 5 eV. The sphere's plasmon needs ε₁ near −3.5 and a small ε₂.", "From 1.81 eV to 4.59 eV, ε₁ is negative for one polarisation and positive for another, and that is the widest of several such stretches. But to count as hyperbolic it has to be larger in size than ε₂ in both, and no such range is 0.05 eV wide. Within that stretch it comes nearest at 3.52 eV, where ε is −2.8 + 12i at 32° from c and 2.9 + 8.7i at 44° from a."]}, "run_times": {"this_property": ["r²SCAN single point with independent-particle optics (14 atoms, 576 k-points, 85 empty bands, k·p interpolation between the k-points): 35 s on 16 vCPUs (Intel Xeon)."]}}